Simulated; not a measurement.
{"formula": "HfGa2Ge", "space_group": "I4/mmm", "property": "optical response and colour of a metal", "method": {"name": "r²SCAN", "program": "dft", "known_error": "In our tests on 21 metals, its reflectance near 633 nm missed the measured one by 4 percentage points in the median, but by 19 to 28 in copper, TiN and AuAl₂, and in an earlier test by 38 in VN."}, "notes": ["The spectrum is that of independent particles, without local fields or spin–orbit coupling. The free electrons' damping isn't calculated, but taken as 0.1 eV. The transitions between bands are smeared by 0.1 eV, and their lifetimes, which would smooth peaks and dips, are left out.", "A reflectance is a flat surface's at normal incidence, and the colour is that of its mirror reflection in daylight. They and ε are means over polarisations. The film is free-standing and has that mean ε, and the sunlight is AM1.5G. The sphere is far smaller than the wavelength, and a value for a range is a mean over photon energy.", "The lowest plasmon is taken as the first energy at which ε₁ rises through zero with an ε₂ under 2, or under 5 if that zero is sharp. The strongest peak of energy loss can lie far higher. Over 8 eV ε₁ often grazes zero, so the plasmon can be many eV wide, and another zero could have counted. Its energy hasn't been tested against measurement."], "structure": {"cell": {"a": 3.839, "c": 9.264}, "sites": [["Hf", "2a", 0, 0, 0], ["Ga", "4d", 0, 0.5, 0.25], ["Ge", "2b", 0, 0, 0.5]], "relaxed_in": "r²SCAN", "starting_structure": "a calculated one from the Alexandria database"}, "values": {"unscreened_plasma_energy_of_free_electrons_eV": 6.51, "least_unscreened_plasma_energy_over_polarisations_eV": 6.29, "polarisation_of_plasmon_and_onset": "none, as they are those of the mean ε", "lowest_plasmon_eV": 16.43, "interband_onset_eV": null, "reflectance_percent": {"450 nm": 65, "550 nm": 64, "633 nm": 63, "650 nm": 63}, "permittivity_at_633_nm": {"ε1": -0.21, "ε2": 36}, "interband_ε2": {"0.5 eV": 50, "0.75 eV": 42, "1 eV": 29, "1.25 eV": 29, "1.5 eV": 32, "2 eV": 35, "3 eV": 24, "5 eV": 9.4}, "plasmonic_quality_−ε1/ε2_at_633_nm": 0.01, "colour_CIELAB": {"L*": 84, "a*": 0, "b*": -1, "C*": 1}, "sunlight_absorbed_by_an_opaque_piece_percent": 34, "daylight_through_a_10_nm_film_percent": 12, "width_of_hyperbolic_range_eV": 0.0, "absorption_of_a_small_sphere_in_water_um2_per_um3": {"400 to 700 nm": 8.5, "700 to 1350 nm": 4.0}, "mean_interband_ε2_from_800_to_2500_nm": 35}, "ground_state": {"method": "r²SCAN", "program": "dft", "energy_above_hull_meV_per_atom": 98, "magnetic_order": "none"}, "notes_on_the_results": {"notes": ["The free electrons' plasma energy is 6.51 eV (6.3 across c and 6.9 along c). The mean ε₁ first rises through zero at 1.31 eV, but with an ε₂ of 31 that is too damped to count as a plasmon. The lowest zero that is sharp, or has little loss, is the plasmon at 16.43 eV.", "Up to 8 eV, the mean ε₂ of the transitions between bands has a local peak of 37 at 1.8 eV. It is already over 1 at 0.3 eV, the lowest energy that is looked at, so no onset is given. A clear window, in which it stays under 1 just above the plasmon, is looked for only where the plasmon lies under 5 eV.", "At 633 nm, by axis, ε is 5.3 + 36i across c and −11 + 37i along c. Depending on the polarisation, it reflects 61% across c and 69% along c, a contrast of 8 points.", "The absorption of a small sphere of it in water has no strong, clear peak between 0.5 and 5 eV, but rises to 51 μm² per μm³ by 5 eV. The sphere's plasmon needs ε₁ near −3.5 and a small ε₂.", "From 1.21 eV to 2.34 eV, ε₁ is negative for one polarisation and positive for another. But to count as hyperbolic it has to be larger in size than ε₂ in both, and no such range is 0.05 eV wide. Within that stretch it comes nearest at 1.35 eV, where ε is 6.4 + 28i across c and −8.9 + 38i along c."]}, "run_times": {"this_property": ["r²SCAN single point with independent-particle optics (4 atoms, 864 k-points, 61 bands, k·p interpolation between the k-points): 40 s on 4 vCPUs (AMD EPYC)."]}}